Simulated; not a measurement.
{"case": "Zn in place of Ga at the interface of Au(001) on GaAs(001)", "method": "The results below are calculated by density functional theory, and not measured. Each follows the name of its functional. The learned potential PET-MAD relaxed 53 starting structures. From its lowest and displacements of the best, r²SCAN in our DFT code (PAW, 500 eV, Gaussian smearing of 0.1 eV) relaxed 12 to 0.02 eV/Å on a shifted 3×3 k-mesh, and gave the listed sites' values on 5×5. The slab has a dipole correction. Its two ends are held, at the distance that PET-MAD's relaxation or else the clean cell gave, unless r²SCAN's stress across it was over 0.3 GPa and so reset that. HSE06, also in our DFT code, ran on the whole cell at r²SCAN's structures. Its value is its difference from r²SCAN on 2×2, added to r²SCAN's. Taking that on 2×2 with another shift instead moves the energies and shifts that are given by up to 0.03 eV. For 3 of HSE06's sites our DFT code warned that a state with a gap or unpaired electrons might lie lower, which wasn't pursued. Band edges are the bulk crystal's in the same functional, placed in the cell by the potential at its atoms. For the lower density, only each region's lowest site, and any undistorted rival of a distorted one, were relaxed again by r²SCAN in a wider cell, with spin where they had it and values on 3×3. The meshes leave a change of under about 0.03 eV between the densities unresolved. A site has spin only where a moment is given. Nothing has spin–orbit coupling.", "check_against_measurements": "Too few measurements were found to check this method on compounds: r²SCAN missed 5 measured shifts of the barrier, all but one by hydrogen at an unknown density, by 0.06 eV (root mean square), against 0.14 eV for guessing no change. At contacts on Si and Ge the same method failed its checks of both segregation energies and shifts. No measurement tested a segregation or partition energy at a contact on a compound, which site is lowest, the barriers themselves, or any value in HSE06 or at the lower density.", "numerical_checks": "In 24 cases at contacts, r²SCAN single points in VASP came within 0.08 eV of our DFT code's for one segregation energy each and any shift, and a finer k-mesh moved those by up to 0.04 eV. A longer search found no lower site for that energy but for a form of Se in Si that only a dense sheet can take. A slab thinner by a fifth moved four dopants' energies at one contact by up to 0.07 eV from the semiconductor's interior and 0.13 eV from the metal's.", "limits": "This is one ordered interface at 0 K, with one dopant atom in each cell. It has no steps, dislocations, vacancies, clusters or second phases, which can dominate a real sample, and nothing tests whether so much of the dopant would dissolve.", "interface": "Calculated figures here are r²SCAN's, unless another method is named. Au (fcc, space group Fm-3m, with a = 4.12 Å before straining) is laid with its (001) face on GaAs(001), and its [1 0 0] direction along the semiconductor's [1 1 0]. The semiconductor has r²SCAN's own lattice, and the contact is strained to fit it, by −2.8% both along that direction and across it. That leaves it under a mean compression of 1.8 GPa, which a relaxed film lacks. That stress raises a dopant's energy inside the contact by about 0.06 eV for each 5 Å³ that it adds, and does the opposite for one that shrinks the crystal. This orientation was picked because it fits a small cell, and needn't be the one in which a real film grows. The GaAs ends in a plane of 4 Ga. The next plane has 8 Au, and the one over it 8 Au. The bonds from the semiconductor to the contact, up to 1.2 times the sum of the covalent radii, are 16 Ga–Au of 2.57 to 2.83 Å. The slab has 30 Å of the semiconductor under 15 Å of the contact. The contact's far face is held on the strained crystal's sites, and is bare. Hydrogen closes 6 of the 8 bonds of the semiconductor's far face, and lone pairs fill the rest. The learned potential PET-MAD searched over where each crystal ends and how the two lie, with single atoms of Au added or removed, and r²SCAN relaxed 10 of its lowest structures. The lowest of those was taken, with chemical potentials in the middle of their range. Short anneals with that potential then found no lower arrangement of the same atoms. The search may have missed a lower structure, and kept only abrupt ones, so any mixing or further reaction of the two crystals is left out. The structure wasn't compared with a measured one.", "definitions": "The segregation energy is that of the cell with Zn on the lowest site found at the interface, less that with it on the lowest found in one side's interior, both in place of Ga. It is negative where the dopant prefers the interface, which reaches from about 4.0 Å under the boundary to 4.3 Å over it. The boundary is the height at which GaAs, below, meets Au. The energies in sites count from that lowest site at the interface. Every cell is neutral and has one dopant, so in an interior too the dopants form a sheet. Its carriers can pass to the other side, 1 to 2 nm away, so that reference isn't a bulk crystal's at a set Fermi level. The shift is the doped cell's barrier for electrons less the clean cell's, from the electrostatic potential at the deep atoms of each side, so that it includes any band bending in the first 1 to 2 nm. The barrier for holes changes by as much the other way. A barrier lies between the Fermi level and a band edge of bulk GaAs, and is negative where the Fermi level is in that band. It wasn't tried in place of As or Au or as an interstitial, where it may lie lower.", "warnings": ["HSE06 had a coarse k-mesh here, on which other contacts' shifts were up to about 0.1 eV off."], "dopant_density_in_1e14_per_cm2": 1.56, "segregation_energy_eV": {"from the interior of GaAs": {"r2SCAN": -0.68, "HSE06": -0.87}}, "electron_barrier_shift_eV": {"r2SCAN": 0.05, "HSE06": 0.08}, "lowest_site_at_the_interface": {"relaxed_in": "r2SCAN", "place": "the first atomic layer of GaAs", "sort": "in place of Ga", "height_over_the_boundary_A": -0.9, "neighbours": "2 As at 2.44 Å and 4 Au at 2.67 to 2.74 Å", "replaces_atom": 82}, "barriers_eV": {"r2SCAN": {"clean": {"for electrons": 0.6, "for holes": 0.36}, "doped": {"for electrons": 0.65, "for holes": 0.31}}, "HSE06": {"clean": {"for electrons": 0.84, "for holes": 0.51}, "doped": {"for electrons": 0.92, "for holes": 0.43}}}, "at_a_lower_density_in_r2SCAN": {"dopant_density_in_1e14_per_cm2": 0.78, "segregation_energy_eV": {"from the interior of GaAs": -0.56}, "electron_barrier_shift_eV": 0.0, "neighbours_at_the_interface": "2 As at 2.45 Å and 4 Au at 2.67 to 2.74 Å"}, "sites": [{"relaxed_in": "r2SCAN", "place": "the interior of GaAs", "sort": "in place of Ga", "height_over_the_boundary_A": -15.1, "neighbours": "4 As at 2.43 Å", "replaces_atom": 39, "counts_as_the_interface": false, "energy_eV": {"r2SCAN": 0.68, "HSE06": 0.87}, "raises_the_upper_ends_levels_against_the_lowers_by_eV": {"r2SCAN": -0.41}}, {"relaxed_in": "r2SCAN", "place": "the seventh atomic layer of GaAs", "sort": "in place of Ga", "height_over_the_boundary_A": -9.5, "neighbours": "4 As at 2.42 to 2.44 Å", "replaces_atom": 43, "counts_as_the_interface": false, "energy_eV": {"r2SCAN": 0.57}, "raises_the_upper_ends_levels_against_the_lowers_by_eV": {"r2SCAN": -0.36}}, {"relaxed_in": "r2SCAN", "place": "the third atomic layer of GaAs", "sort": "in place of Ga", "height_over_the_boundary_A": -3.8, "neighbours": "4 As at 2.42 to 2.44 Å", "replaces_atom": 80, "counts_as_the_interface": true, "energy_eV": {"r2SCAN": 0.29, "HSE06": 0.34}, "electron_barrier_shift_eV": {"r2SCAN": 0.28, "HSE06": 0.35}}, {"relaxed_in": "r2SCAN", "place": "the first atomic layer of GaAs", "sort": "in place of Ga", "height_over_the_boundary_A": -0.9, "neighbours": "2 As at 2.44 Å and 4 Au at 2.67 to 2.74 Å", "replaces_atom": 82, "counts_as_the_interface": true, "energy_eV": {"r2SCAN": 0.0, "HSE06": 0.0}, "electron_barrier_shift_eV": {"r2SCAN": 0.05, "HSE06": 0.08}}], "change_in_an_electrons_potential_energy": {"about": "In r²SCAN, with the dopant on that lowest site: the median over the other atoms in slices of 4 Å, against the deep atoms of GaAs.", "height_over_the_boundary_A": [-30, -27, -22, -18, -14, -10, -6, -3, 2, 6, 11, 14, 16], "eV": [0.0, 0.0, 0.0, 0.0, 0.0, 0.01, 0.02, 0.03, -0.04, -0.05, -0.06, -0.05, -0.05]}, "structures": {"about": "Cartesian positions in Å, both relaxed in r²SCAN. The doped one has the lowest site at the interface, and began from PET-MAD's relaxed structure. Atoms count from 1.", "cell": [[8.0141, 0.0, 0.0], [0.0, 8.0141, 0.0], [0.0, 0.0, 60.9699]], "boundary_z": 38.3, "held_atoms": [1, 2, 8, 9, 15, 16, 22, 23, 29, 30, 31, 32, 33, 34, 129, 130, 133, 134, 137, 138, 141, 142, 145, 146, 149, 150, 153, 154, 157, 158], "clean": ["As 2.002 0.054 7.325", "Ga 4.181 4.024 8.930", "As 4.007 6.022 10.343", "Ga 6.010 1.982 11.761", "As 6.010 4.006 13.163", "Ga 0.009 0.000 14.596", "As 0.000 2.004 16.013", "As 2.003 3.873 7.712", "Ga 3.833 0.016 8.931", "As 4.007 2.015 10.343", "Ga 6.010 6.030 11.763", "As 6.010 0.000 13.194", "Ga 8.005 4.007 14.596", "As 0.000 6.011 16.013", "As 6.010 7.877 7.713", "Ga 7.840 4.024 8.930", "As 0.000 6.022 10.344", "Ga 2.003 2.022 11.762", "As 2.003 4.006 13.194", "Ga 3.998 0.000 14.596", "As 4.007 2.004 16.013", "As 6.011 4.055 7.324", "Ga 0.173 0.016 8.931", "As 0.000 2.015 10.343", "Ga 2.003 5.989 11.761", "As 2.003 8.013 13.163", "Ga 4.016 4.007 14.596", "As 4.007 6.011 16.013", "H 2.001 6.561 7.197", "H 2.002 4.654 6.429", "H 2.003 2.505 7.078", "H 6.011 6.508 7.080", "H 6.011 0.641 6.428", "H 6.010 2.547 7.205", "Ga 2.003 6.008 17.431", "As 2.003 0.000 18.847", "Ga 4.008 4.007 20.266", "As 4.007 6.011 21.684", "Ga 6.011 2.003 23.102", "As 6.011 4.007 24.519", "Ga 0.001 0.000 25.937", "As 0.001 2.003 27.355", "Ga 2.004 6.010 28.773", "As 2.004 -0.001 30.191", "Ga 4.008 4.006 31.610", "Ga 2.003 2.006 17.431", "As 2.004 4.007 18.851", "Ga 4.006 0.000 20.266", "As 4.007 2.003 21.684", "Ga 6.011 6.011 23.102", "As 6.011 0.000 24.520", "Ga 0.000 4.007 25.937", "As 0.001 6.010 27.355", "Ga 2.004 2.003 28.773", "As 2.004 4.006 30.191", "Ga 4.008 -0.001 31.610", "Ga 6.010 6.013 17.431", "As 6.011 0.000 18.851", "Ga 8.013 4.007 20.266", "As 0.000 6.011 21.684", "Ga 2.004 2.004 23.102", "As 2.004 4.007 24.520", "Ga 4.007 0.000 25.937", "As 4.008 2.003 27.355", "Ga 6.011 6.010 28.773", "As 6.011 -0.001 30.191", "Ga 0.001 4.006 31.610", "Ga 6.010 2.001 17.431", "As 6.011 4.007 18.847", "Ga 0.001 0.000 20.266", "As 0.000 2.003 21.684", "Ga 2.004 6.010 23.102", "As 2.004 0.000 24.519", "Ga 4.008 4.007 25.937", "As 4.008 6.010 27.355", "Ga 6.011 2.003 28.773", "As 6.011 4.006 30.191", "Ga 0.001 -0.001 31.610", "As 4.008 6.010 33.026", "Ga 6.011 2.003 34.445", "As 6.012 4.006 35.867", "Ga 0.001 -0.001 37.351", "Au 2.005 6.009 41.443", "Au 0.002 6.008 43.609", "Au 6.013 6.006 45.769", "Au 0.002 4.005 41.395", "Au 6.013 4.004 43.588", "Au 4.010 4.002 45.781", "Au 4.009 2.002 38.977", "Au 2.005 4.005 39.336", "As 4.008 2.003 33.026", "Ga 6.011 6.010 34.445", "As 6.012 -0.001 35.867", "Ga 0.001 4.006 37.351", "Au 2.005 2.002 41.443", "Au 0.002 2.001 43.609", "Au 6.013 1.999 45.769", "Au 0.002 -0.002 41.394", "Au 6.013 8.011 43.588", "Au 4.010 8.010 45.781", "Au 4.008 6.009 38.977", "Au 2.005 -0.001 39.336", "As 0.001 6.010 33.026", "Ga 2.004 2.003 34.445", "As 2.005 4.006 35.867", "Ga 4.008 -0.001 37.351", "Au 6.012 6.009 41.443", "Au 4.009 6.008 43.609", "Au 2.006 6.006 45.769", "Au 4.009 4.005 41.395", "Au 2.006 4.004 43.588", "Au 0.003 4.002 45.781", "Au 0.001 2.002 38.977", "Au 6.012 4.006 39.336", "As 0.001 2.003 33.026", "Ga 2.004 6.010 34.445", "As 2.005 -0.001 35.867", "Ga 4.008 4.006 37.351", "Au 6.012 2.002 41.443", "Au 4.009 2.001 43.609", "Au 2.006 1.999 45.769", "Au 4.009 -0.002 41.395", "Au 2.006 8.011 43.588", "Au 0.003 8.010 45.781", "Au 0.002 6.009 38.977", "Au 6.012 -0.002 39.336", "Au 0.004 6.004 47.958", "Au 6.015 6.003 50.132", "Au 4.014 6.002 52.306", "Au 2.021 6.002 54.470", "Au 6.014 4.000 47.972", "Au 4.012 3.999 50.143", "Au 2.011 3.998 52.306", "Au 0.017 3.998 54.470", "Au 0.004 1.997 47.958", "Au 6.015 1.995 50.132", "Au 4.014 1.995 52.306", "Au 2.021 1.995 54.470", "Au 6.014 8.007 47.972", "Au 4.012 8.006 50.143", "Au 2.011 8.005 52.306", "Au 0.017 8.005 54.470", "Au 4.011 6.004 47.958", "Au 2.008 6.003 50.132", "Au 0.007 6.002 52.306", "Au 6.028 6.002 54.470", "Au 2.007 4.000 47.972", "Au 0.005 3.999 50.143", "Au 6.018 3.998 52.306", "Au 4.024 3.998 54.470", "Au 4.011 1.997 47.958", "Au 2.008 1.995 50.132", "Au 0.007 1.995 52.306", "Au 6.028 1.995 54.470", "Au 2.007 8.007 47.972", "Au 0.005 8.006 50.143", "Au 6.018 8.005 52.306", "Au 4.024 8.005 54.470"], "doped": ["As 2.002 0.054 7.370", "Ga 4.181 4.024 8.975", "As 4.007 6.022 10.391", "Ga 6.010 1.982 11.810", "As 6.010 4.006 13.215", "Ga 0.009 0.000 14.649", "As 0.000 2.004 16.069", "As 2.003 3.873 7.757", "Ga 3.833 0.016 8.976", "As 4.007 2.016 10.390", "Ga 6.011 6.030 11.812", "As 6.010 0.000 13.245", "Ga 8.005 4.007 14.649", "As 0.000 6.011 16.069", "As 6.010 7.877 7.758", "Ga 7.840 4.024 8.975", "As 0.000 6.022 10.391", "Ga 2.003 2.022 11.811", "As 2.003 4.006 13.246", "Ga 3.998 0.000 14.649", "As 4.007 2.004 16.069", "As 6.011 4.055 7.369", "Ga 0.173 0.016 8.976", "As 0.000 2.016 10.390", "Ga 2.003 5.989 11.810", "As 2.003 8.013 13.214", "Ga 4.016 4.007 14.650", "As 4.007 6.011 16.069", "H 2.001 6.561 7.242", "H 2.002 4.654 6.474", "H 2.003 2.505 7.123", "H 6.011 6.508 7.125", "H 6.011 0.641 6.473", "H 6.010 2.547 7.250", "Ga 2.003 6.008 17.489", "As 2.003 0.000 18.907", "Ga 4.008 4.007 20.328", "As 4.007 6.011 21.748", "Ga 6.010 2.003 23.167", "As 6.010 4.007 24.587", "Ga 0.000 0.000 26.006", "As -0.001 2.003 27.426", "Ga 2.002 6.011 28.846", "As 2.003 0.000 30.266", "Ga 4.006 4.007 31.683", "Ga 2.003 2.006 17.489", "As 2.003 4.007 18.910", "Ga 4.006 0.000 20.328", "As 4.007 2.004 21.748", "Ga 6.010 6.011 23.168", "As 6.010 0.000 24.587", "Ga -0.001 4.007 26.007", "As -0.001 6.011 27.426", "Ga 2.003 2.003 28.846", "As 2.001 4.007 30.266", "Ga 4.006 0.000 31.688", "Ga 6.011 6.013 17.489", "As 6.010 0.000 18.910", "Ga 8.013 4.007 20.328", "As 0.000 6.011 21.748", "Ga 2.004 2.004 23.168", "As 2.003 4.007 24.587", "Ga 4.007 0.000 26.007", "As 4.006 2.004 27.427", "Ga 6.010 6.011 28.847", "As 6.009 0.000 30.267", "Ga -0.001 4.007 31.691", "Ga 6.011 2.001 17.489", "As 6.011 4.007 18.906", "Ga 0.001 0.000 20.328", "As 0.000 2.004 21.748", "Ga 2.003 6.010 23.167", "As 2.004 0.000 24.587", "Ga 4.007 4.007 26.007", "As 4.006 6.010 27.427", "Ga 6.010 2.003 28.846", "As 6.011 4.007 30.266", "Ga -0.001 0.000 31.687", "As 4.006 6.007 33.102", "Ga 6.007 1.990 34.526", "As 6.018 4.006 35.937", "Zn -0.001 -0.001 37.375", "Au 2.019 6.017 41.456", "Au 0.002 6.017 43.625", "Au 6.013 6.010 45.778", "Au 0.001 4.007 41.475", "Au 6.010 4.005 43.611", "Au 4.009 4.002 45.777", "Au 4.007 1.988 39.022", "Au 2.010 4.007 39.364", "As 4.006 2.007 33.102", "Ga 6.007 6.023 34.526", "As 6.027 0.000 35.953", "Ga -0.001 4.008 37.444", "Au 2.019 1.996 41.456", "Au 0.002 1.993 43.625", "Au 6.013 1.995 45.779", "Au 0.002 -0.001 41.398", "Au 6.012 8.012 43.583", "Au 4.009 8.010 45.769", "Au 4.009 6.026 39.022", "Au 1.964 -0.001 39.279", "As -0.001 6.012 33.107", "Ga 2.005 1.990 34.527", "As 1.995 4.007 35.938", "Ga 4.008 -0.001 37.353", "Au 5.998 6.017 41.456", "Au 4.009 6.018 43.613", "Au 2.004 6.010 45.778", "Au 4.008 4.007 41.423", "Au 2.007 4.005 43.612", "Au 0.002 4.003 45.792", "Au 0.002 2.022 39.122", "Au 6.006 4.005 39.363", "As -0.001 2.001 33.107", "Ga 2.005 6.023 34.526", "As 1.986 0.000 35.953", "Ga 4.007 4.008 37.403", "Au 5.998 1.996 41.458", "Au 4.009 1.992 43.613", "Au 2.004 1.995 45.779", "Au 4.008 -0.001 41.345", "Au 2.005 8.012 43.582", "Au 0.002 8.010 45.794", "Au 0.000 5.992 39.122", "Au 6.052 0.002 39.281", "Au 0.002 6.003 47.968", "Au 6.014 6.003 50.132", "Au 4.014 6.002 52.306", "Au 2.021 6.002 54.470", "Au 6.008 4.000 47.975", "Au 4.010 3.999 50.142", "Au 2.011 3.998 52.306", "Au 0.017 3.998 54.470", "Au 0.002 1.998 47.969", "Au 6.014 1.996 50.132", "Au 4.014 1.995 52.306", "Au 2.021 1.995 54.470", "Au 6.007 8.007 47.977", "Au 4.010 8.006 50.143", "Au 2.011 8.005 52.306", "Au 0.017 8.005 54.470", "Au 4.009 6.005 47.957", "Au 2.007 6.003 50.132", "Au 0.007 6.002 52.306", "Au 6.028 6.002 54.470", "Au 2.010 4.000 47.975", "Au 0.003 3.999 50.141", "Au 6.018 3.998 52.306", "Au 4.024 3.998 54.470", "Au 4.009 1.996 47.958", "Au 2.007 1.995 50.132", "Au 0.007 1.995 52.306", "Au 6.028 1.995 54.470", "Au 2.010 8.007 47.977", "Au 0.003 8.006 50.141", "Au 6.018 8.005 52.306", "Au 4.024 8.005 54.470"]}, "run_times": ["r²SCAN relaxation in our DFT code, 14 runs (158 atoms): 329 to 1,525 s each on 16 vCPUs (AMD EPYC).", "search of the dopant's sites with the learned potential PET-MAD (158 atoms): 173 s on 16 vCPUs (AMD EPYC).", "r²SCAN single point in our DFT code, 11 runs (158 to 316 atoms): 353 to 792 s each on 32 vCPUs (AMD EPYC).", "HSE06 single point in our DFT code, 8 runs (158 atoms): 279 to 467 s each on 32 vCPUs (AMD EPYC).", "r²SCAN single point in our DFT code, 8 runs (158 atoms): 125 to 223 s each on 16 vCPUs (AMD EPYC).", "r²SCAN relaxation in our DFT code, 6 runs (316 atoms): 314 to 784 s each on 32 vCPUs (AMD EPYC).", "r²SCAN band edges of a bulk crystal in our DFT code, 2 runs (2 atoms): 5 to 7 s each on 16 vCPUs (AMD EPYC).", "HSE06 band edges of a bulk crystal in our DFT code (2 atoms): 8 s on 16 vCPUs (AMD EPYC)."]}